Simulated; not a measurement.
{"formula": "Ca2W3O8", "space_group": "Cm", "property": "surface energy and band edges", "of": {"face": "(2 0 1)", "terminations": ["2 O, with W at 0.09 Å beneath it as cut", "CaO2, with 2 W at 0.31 Å beneath it as cut"]}, "method": {"name": "r²SCAN+U (U = 3 eV on W) on a slab", "program": "dft"}, "notes": ["The cut breaks 11.9 Ca–O (2.25 to 2.70 Å), 6.0 W–O (1.99 to 2.06 Å) and 4.0 W–W (2.56 Å) bonds per nm², for the two new faces together.", "The slab's two sides differ, so its energy and stress are their means, and any pair of numbers is in the order of the terminations.", "With a U, the d or f electrons at a face may have several states, and no other was sought.", "The slab is bare and stoichiometric. A learned potential (PET-OMat) chose its cut.", "The values leave out spin–orbit coupling.", "The remaining notes are on the crystal's structure and ground state.", "A U works against bonds between atoms of Mo or W, and favours moments in their place. There are such bonds in this crystal, whose energy above the hull may therefore be much too high, unless the competing phases have them too.", "In our tests on oxides, the gap in r²SCAN with a U missed measured ones by 0.5 eV on average, and was about as often too wide as too narrow."], "caution": "Some of these results are doubtful; see the notes after them.", "structure": {"cell": {"a": 11.528, "b": 5.834, "c": 5.065, "beta": 105.64}, "sites": [["Ca", "2a", 0, 0, 0], ["Ca", "2a", 0.4416, 0, 0.3269], ["W", "2a", 0.714, 0, 0.0996], ["W", "4b", 0.2142, 0.2694, 0.6687], ["O", "2a", 0.1162, 0, 0.7185], ["O", "2a", 0.3082, 0, 0.5777], ["O", "2a", 0.5797, 0, 0.7378], ["O", "2a", 0.8195, 0, 0.5308], ["O", "4b", 0.117, 0.2771, 0.2647], ["O", "4b", 0.3333, 0.2698, 0.0352]], "relaxed_in": "r²SCAN+U (U = 3 eV on W)", "starting_structure": "a calculated one from the Open Quantum Materials Database", "slab": {"atoms": 78, "thickness_A": 19.5, "surface_cell": {"a": 5.83, "b": 9.12, "gamma": 108.7}}}, "values": {"mean_surface_energy_J_per_m2": null, "ionisation_energy_eV": null, "electron_affinity_eV": null}, "ground_state": {"method": "r²SCAN+U", "program": "dft", "energy_above_hull_meV_per_atom": 170, "magnetic_order": "none"}, "notes_on_the_results": {"notes": ["Those differ slightly, which adds to the error of any difference between the runs, and can by itself fail a check.", "As cut, the slab has an electric field inside, from a polar cut or from charge that passes between its sides, and it wasn't relaxed. Another termination of this face needn't have one. Such a field tilts a slab's levels, and makes its energy depend on its thickness. So its figures are unreliable, and none is given as a value.", "The remaining notes are on the crystal's structure and ground state.", "The lowest calculated mixture of competing phases rests on the fitted energy of W, with which that metal's compounds are usually off by 0.1 eV for each of its atoms, and seldom by over 0.3. Alloys and other metal-rich compounds of W are left out in r²SCAN+U, and one of them might lower the mixture."], "on_the_method": {"known_error": "None applies, since it gives no value."}}, "run_times": {"this_property": ["The learned potential PET-OMat, first guess at the structure, which DFT may not use (13 atoms): 9 s on 4 vCPUs (AMD EPYC).", "The learned potential PET-OMat, screening and relaxations of candidate slabs, 6 runs (at most 128 atoms): from 84 s (1 face) to 14 min (16 faces) on 16 vCPUs, summing to 30 min.", "r²SCAN+U single point, 21 runs: from 8 s (26 atoms, 42 k-points) to 8.2 min (117 atoms, 40 k-points, cell with vacuum) on 16 vCPUs, summing to 51 min.", "r²SCAN+U single point, 5 runs (13 atoms): from 11 s (96 k-points) to 25 s (136 k-points) on 4 vCPUs (AMD EPYC), summing to 80 s.", "r²SCAN+U single point (117 atoms, 40 k-points, cell with vacuum): 27 min on 32 vCPUs (AMD EPYC).", "r²SCAN+U relaxation in a fixed cell, 4 runs (3 k-points, cell with vacuum): from 2.1 min (104 atoms, 11 steps) to 3.6 min (156 atoms, 11 steps) on 16 vCPUs (AMD EPYC), summing to 13 min.", "r²SCAN+U single point with band energies, 2 runs (156 atoms, 8 k-points, bands at 17 k-points, cell with vacuum): 6.4 to 7.2 min each on 16 vCPUs (AMD EPYC).", "r²SCAN+U single point with band energies, 2 runs (13 atoms, bands at 1 k-point): 7 s (48 k-points) and 8 s (60 k-points) on 4 vCPUs (AMD EPYC).", "HSE06 single point with band energies (13 atoms, 60 k-points, bands at 5 k-points): 21 s on 16 vCPUs (AMD EPYC).", "HSE06 single point, 2 runs (104 atoms, 2 k-points, cell with vacuum): 1.9 to 2.3 min each on 16 vCPUs (AMD EPYC).", "Together these used 44 vCPU-hours.", "These runs were for 8 cuts of its faces together."]}}